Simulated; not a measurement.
{"material": "amorphous SiO₂/largely crystalline HfO₂ with an oxide layer of 75% Ca and 25% Sr", "family": "dipole layers between amorphous silica and largely crystalline hafnia", "design": {"dopant": "Sr", "codopant": "Ca", "share": 75}, "added_cations_1e14_per_cm2": {"Ca": 5.44, "Sr": 1.81}, "method": "Learned potentials made this structure. NEP89 quenched the two films, and PET-MAD relaxed them, and then, with every mass set to 25 u, melted the middle of the stack at 5000 K, held it at 3200 K for 4.5 ps, cooled it to 1400 K in 9 ps and then to 100 K, and relaxed it. r²SCAN at 500 eV (PAW, Γ point, dipole correction) then relaxed it for up to 12 steps, towards 0.12 eV/Å. Atoms tagged 0 stayed where the potentials put them, and those tagged 2 moved as one body. The undoped stacks' and crystalline oxides' values were calculated beforehand in the DFT code, with the same PAW files. A threshold shift is the vacuum step of a blank, which is the same stack with a layer of HfO₂, less this stack's.", "check_against_measurements": "This method missed its check: for six elements, differences between mean shifts were 0.32 V off, where 0.25 was allowed and predicting no change gives 0.44. That supports a large change's direction, and not its size. The other quantities are unchecked. No measured shift was compared for Ca. Measured with Sr alone, in other stacks: the most negative of five caps of unknown dose (Kirsch et al., Applied Physics Letters, 2008), whose shifts were 0.25 to 0.6 V in size (Sivasubramani et al., VLSI Symposium 2007).", "limits": "There is no silicon channel, gate metal or fixed charge, and the layer was put at the interface by hand. The potentials have no explicit long-range electrostatics. PET-MAD's energies favour large dipoles more than r²SCAN's do, so it probably exaggerates differences between layers. The slab's free faces can set its gap. The melt's height is fixed by an assumed volume for each oxide, which the added thickness mostly repeats.", "note": "This is one small glass. Its step scatters from glass to glass by 0.6 to 1.2 V, depending on the layer, so only the mean of many is a prediction. A state's shares are as the DFT code divides it among the atoms, and another division would give other shares.", "zero_of_the_shifts": "The blank only adds HfO₂ to HfO₂, which should shift nothing, yet its vacuum step lies 0.26 ± 0.05 V from that of the stack with no layer, for an unknown cause. So the zero of these shifts is unsure by about that much, and those from the blank were mostly more negative than the measured ones.", "threshold_shift_of_all_cells_V": {"mean": -0.994, "standard_error": 0.088, "cells": 128, "mean_from_the_stack_with_no_layer": -0.729}, "r2SCAN": {"vacuum_step_hafnia_less_silica_eV": -0.367, "slab_gap_eV": 4.064, "highest_filled_state_shares": {"O": 0.94, "Si": 0.0, "Hf": 0.04, "Ca": 0.01, "Sr": 0.01}, "lowest_empty_state_shares": {"O": 0.68, "Si": 0.25, "Hf": 0.01, "Ca": 0.06, "Sr": 0.0}, "threshold_shift_V": -0.909, "largest_force_left_eV_per_angstrom": 0.08, "dopants": {"Ca": {"effective_coordination_number": 4.75, "oxygen_bond_angstrom": 2.306, "share_of_its_oxygens_on_Si": 0.41, "share_of_its_oxygens_on_Hf": 0.73}, "Sr": {"effective_coordination_number": 6.58, "oxygen_bond_angstrom": 2.556, "share_of_its_oxygens_on_Si": 0.33, "share_of_its_oxygens_on_Hf": 0.75}}, "Si_O_Si_bridges": 43, "oxygens_on_one_Si": 10, "O_O_bonds": 0}, "structure_from_the_learned_potentials": {"cell_angstrom": [10.5, 10.5, 29.0], "elements": "O O O O O O Si O Si Si Si O O O O O Si Si Si O O O O O O Si Si Si O O O Si O O O O Si O O O O Si O O O O Si Si O O Si Si O O Si O O O O O Si Si Si Si O O O Si O O O Si O O Hf O O Hf Hf Hf O O O Hf O O O O Hf O O O Hf O O Hf O O O O Hf O Hf O O Hf O O O O O O Hf Hf Hf O Hf Hf O O O Hf Hf O Hf O O O Hf O Hf O O O O O O O O Hf Hf O O Hf Ca O O Sr O O O Ca O Sr O Ca Ca Ca Ca O", "tags": "0100011001001011101011011001110111101000011011110111000011000001101010102222111211211221221221212221112212222111221111111222111212112121212222111111111111111111", "positions_angstrom": [[2.609, 7.785, 8.413], [10.181, 4.62, 10.168], [5.663, 5.964, 8.63], [4.306, 8.141, 6.465], [8.296, 1.01, 6.302], [7.181, 8.577, 14.877], [7.604, 10.312, 11.627], [8.242, 5.737, 7.625], [5.286, 4.387, 8.564], [7.114, 4.831, 12.928], [10.488, 8.053, 6.579], [6.395, 3.799, 7.555], [2.113, 1.097, 11.755], [2.153, 3.563, 5.845], [5.298, 3.899, 10.084], [0.914, 9.642, 9.927], [3.057, 2.048, 10.88], [8.825, 5.439, 6.139], [1.254, 8.094, 9.285], [3.838, 4.085, 7.902], [4.151, 1.26, 9.913], [7.442, 1.067, 12.643], [0.274, 1.742, 6.135], [3.848, 3.01, 11.942], [1.412, 3.224, 14.55], [6.728, 1.001, 6.632], [0.624, 3.317, 6.379], [1.646, 4.787, 14.354], [7.974, 6.546, 9.875], [9.067, 10.394, 10.865], [6.477, 1.127, 8.26], [5.451, 0.433, 9.35], [8.107, 4.602, 11.676], [6.385, 10.438, 10.572], [9.278, 2.002, 14.24], [6.797, 8.0, 7.649], [0.57, 3.401, 9.538], [1.538, 8.068, 6.061], [9.853, 0.628, 8.329], [2.889, 5.972, 6.39], [6.051, 10.086, 6.208], [2.047, 6.204, 11.752], [10.463, 1.976, 10.237], [4.785, 4.361, 5.485], [9.406, 7.573, 16.291], [2.114, 3.148, 10.036], [4.516, 4.39, 11.43], [10.237, 0.366, 9.852], [9.567, 6.902, 5.841], [9.722, 6.69, 11.88], [6.844, 7.882, 13.482], [9.045, 5.703, 10.857], [9.976, 4.324, 5.809], [4.895, 9.647, 8.53], [7.15, 6.618, 8.442], [6.222, 2.207, 5.648], [3.419, 5.55, 11.158], [1.401, 7.04, 10.491], [7.487, 4.775, 5.376], [0.604, 3.731, 7.933], [3.409, 4.463, 6.368], [5.507, 8.925, 7.211], [6.265, 3.812, 5.934], [7.668, 1.943, 14.047], [3.057, 5.454, 14.78], [0.049, 7.833, 8.231], [7.57, 8.847, 12.344], [2.859, 7.511, 6.83], [5.569, 4.963, 12.488], [9.984, 9.557, 6.23], [5.287, 7.726, 13.149], [9.77, 0.587, 6.722], [8.945, 3.716, 21.61], [1.952, 8.967, 21.617], [7.196, 10.38, 22.095], [3.696, 1.321, 23.624], [0.138, 4.998, 20.041], [3.8, 7.333, 14.412], [1.768, 3.881, 19.447], [5.447, 2.468, 23.198], [1.683, 4.984, 17.785], [6.953, 1.132, 15.244], [3.701, 9.012, 23.575], [0.202, 0.931, 18.42], [0.414, 5.517, 15.178], [1.949, 6.245, 21.807], [7.198, 6.571, 23.62], [9.28, 4.97, 17.625], [7.197, 5.13, 22.094], [1.948, 3.717, 21.613], [5.601, 4.988, 17.787], [5.451, 3.714, 21.611], [3.697, 10.38, 22.099], [3.243, 9.259, 14.448], [8.947, 8.965, 21.614], [5.629, 3.927, 19.387], [0.199, 6.571, 23.622], [5.446, 0.993, 21.81], [7.198, 1.322, 23.62], [0.072, 2.563, 19.574], [0.236, 6.434, 17.171], [3.473, 0.423, 16.334], [8.947, 2.468, 23.195], [3.699, 3.762, 23.569], [7.212, 7.795, 19.011], [1.95, 7.716, 23.2], [1.948, 0.994, 21.809], [0.197, 1.322, 23.622], [3.7, 6.569, 23.62], [5.289, 2.108, 18.363], [0.183, 7.662, 18.991], [3.687, 4.609, 19.892], [0.198, 10.382, 22.098], [3.698, 5.13, 22.094], [8.935, 8.744, 19.493], [5.626, 10.052, 17.914], [3.726, 0.833, 18.212], [1.837, 9.692, 15.931], [8.869, 2.16, 17.757], [8.905, 10.159, 18.094], [7.313, 2.545, 19.727], [5.448, 7.717, 23.196], [1.948, 2.468, 23.198], [0.197, 9.013, 23.573], [5.487, 8.778, 19.471], [3.743, 7.695, 19.165], [7.286, 5.009, 19.992], [8.948, 0.992, 21.807], [1.97, 8.629, 19.524], [5.446, 8.965, 21.611], [7.201, 1.096, 18.443], [7.184, 10.208, 20.002], [5.448, 6.242, 21.805], [2.24, 2.1, 18.544], [7.195, 9.013, 23.57], [3.75, 10.162, 19.956], [7.198, 3.764, 23.572], [1.883, 9.981, 18.117], [0.195, 3.764, 23.569], [0.198, 5.132, 22.095], [8.948, 7.717, 23.198], [8.949, 6.244, 21.808], [0.185, 10.072, 20.015], [8.958, 3.856, 19.35], [3.67, 6.046, 17.428], [0.502, 0.793, 16.447], [0.521, 9.406, 14.35], [8.996, 10.088, 15.575], [7.472, 6.301, 13.639], [4.854, 7.457, 16.042], [2.286, 7.35, 12.849], [5.344, 9.913, 15.558], [1.842, 7.735, 16.575], [7.173, 6.531, 16.762], [1.36, 4.99, 12.667], [10.024, 7.276, 13.996], [0.448, 2.462, 12.74], [1.906, 9.538, 12.595], [10.167, 3.155, 16.045], [7.209, 3.539, 13.908]]}, "structure_after_r2SCAN": {"cell_angstrom": [10.5, 10.5, 29.0], "elements": "O O O O O O Si O Si Si Si O O O O O Si Si Si O O O O O O Si Si Si O O O Si O O O O Si O O O O Si O O O O Si Si O O Si Si O O Si O O O O O Si Si Si Si O O O Si O O O Si O O Hf O O Hf Hf Hf O O O Hf O O O O Hf O O O Hf O O Hf O O O O Hf O Hf O O Hf O O O O O O Hf Hf Hf O Hf Hf O O O Hf Hf O Hf O O O Hf O Hf O O O O O O O O Hf Hf O O Hf Ca O O Sr O O O Ca O Sr O Ca Ca Ca Ca O", "tags": "0100011001001011101011011001110111101000011011110111000011000001101010102222111211211221221221212221112212222111221111111222111212112121212222111111111111111111", "positions_angstrom": [[2.609, 7.785, 8.413], [10.172, 4.667, 10.122], [5.663, 5.964, 8.63], [4.306, 8.141, 6.465], [8.296, 1.01, 6.302], [7.36, 8.713, 14.678], [7.579, 10.359, 11.651], [8.242, 5.737, 7.625], [5.286, 4.387, 8.564], [7.17, 4.868, 12.935], [10.488, 8.053, 6.579], [6.395, 3.799, 7.555], [2.194, 1.139, 11.575], [2.153, 3.563, 5.845], [5.388, 3.881, 10.068], [0.887, 9.652, 9.916], [3.104, 2.15, 10.762], [8.825, 5.439, 6.139], [1.247, 8.11, 9.275], [3.838, 4.085, 7.902], [4.153, 1.357, 9.764], [7.396, 0.938, 12.882], [0.274, 1.742, 6.135], [3.87, 3.073, 11.87], [1.656, 3.286, 14.406], [6.728, 1.001, 6.632], [0.624, 3.317, 6.379], [1.906, 4.839, 14.176], [7.958, 6.55, 9.87], [9.025, 10.548, 10.876], [6.477, 1.127, 8.26], [5.446, 0.462, 9.334], [8.155, 4.622, 11.684], [6.33, 10.601, 10.636], [9.39, 2.137, 14.066], [6.797, 8.0, 7.649], [0.572, 3.452, 9.537], [1.538, 8.068, 6.061], [9.853, 0.628, 8.329], [2.889, 5.972, 6.39], [6.051, 10.086, 6.208], [2.214, 6.247, 11.662], [10.505, 2.018, 10.213], [4.785, 4.361, 5.485], [9.758, 7.803, 15.924], [2.134, 3.256, 9.99], [4.605, 4.431, 11.393], [10.23, 0.413, 9.862], [9.567, 6.902, 5.841], [9.751, 6.746, 11.813], [6.918, 7.905, 13.368], [9.057, 5.729, 10.844], [9.976, 4.324, 5.809], [4.895, 9.647, 8.53], [7.15, 6.618, 8.442], [6.222, 2.207, 5.648], [3.589, 5.643, 11.032], [1.455, 7.057, 10.459], [7.487, 4.775, 5.376], [0.604, 3.731, 7.933], [3.409, 4.463, 6.368], [5.507, 8.925, 7.211], [6.265, 3.812, 5.934], [7.788, 2.039, 14.105], [3.319, 5.504, 14.563], [0.049, 7.833, 8.231], [7.57, 8.818, 12.143], [2.859, 7.511, 6.83], [5.638, 4.954, 12.473], [9.984, 9.557, 6.23], [5.352, 7.745, 13.104], [9.77, 0.587, 6.722], [9.257, 4.056, 21.236], [2.264, 9.307, 21.243], [7.507, 10.721, 21.721], [4.007, 1.661, 23.25], [0.452, 5.3, 19.663], [3.837, 7.49, 14.45], [2.062, 4.134, 19.108], [5.759, 2.808, 22.824], [2.003, 5.272, 17.469], [7.276, 1.35, 15.497], [4.013, 9.352, 23.201], [0.51, 1.234, 18.056], [0.677, 5.614, 14.956], [2.26, 6.585, 21.433], [7.51, 6.912, 23.246], [9.569, 5.245, 17.293], [7.509, 5.471, 21.72], [2.26, 4.057, 21.239], [5.96, 5.163, 17.426], [5.762, 4.054, 21.237], [4.008, 10.72, 21.725], [3.538, 9.493, 14.124], [9.259, 9.305, 21.24], [5.958, 4.146, 19.045], [0.51, 6.911, 23.248], [5.758, 1.334, 21.436], [7.509, 1.662, 23.246], [0.391, 2.83, 19.294], [0.536, 6.654, 16.887], [3.747, 0.749, 15.924], [9.258, 2.808, 22.821], [4.01, 4.103, 23.195], [7.514, 8.099, 18.66], [2.261, 8.056, 22.826], [2.26, 1.335, 21.435], [0.508, 1.663, 23.248], [4.011, 6.91, 23.246], [5.546, 2.376, 18.004], [0.512, 7.982, 18.595], [4.0, 4.895, 19.494], [0.509, 10.722, 21.724], [4.01, 5.471, 21.72], [9.224, 9.065, 19.132], [5.862, 10.323, 17.551], [4.002, 1.115, 17.81], [2.122, 10.023, 15.531], [9.25, 2.447, 17.464], [9.2, 10.427, 17.703], [7.608, 2.803, 19.277], [5.76, 8.057, 22.822], [2.259, 2.808, 22.824], [0.508, 9.353, 23.199], [5.793, 9.091, 19.12], [4.035, 7.995, 18.875], [7.601, 5.282, 19.629], [9.259, 1.332, 21.433], [2.283, 8.953, 19.195], [5.758, 9.305, 21.237], [7.479, 1.371, 17.925], [7.479, 10.521, 19.597], [5.76, 6.583, 21.431], [2.491, 2.361, 18.145], [7.507, 9.354, 23.196], [4.02, 10.48, 19.585], [7.509, 4.105, 23.198], [2.2, 10.202, 17.692], [0.506, 4.104, 23.195], [0.509, 5.472, 21.721], [9.26, 8.057, 22.824], [9.26, 6.584, 21.434], [0.505, 10.383, 19.635], [9.261, 4.108, 19.023], [4.04, 6.219, 17.343], [0.75, 1.029, 16.075], [0.818, 9.734, 13.929], [9.289, 10.165, 15.258], [7.513, 6.329, 13.627], [5.077, 7.682, 15.93], [2.367, 7.397, 12.775], [5.575, 10.069, 15.262], [2.167, 7.939, 15.94], [7.482, 6.751, 16.468], [1.545, 5.01, 12.51], [10.522, 7.465, 13.74], [0.654, 2.358, 12.713], [2.306, 9.584, 12.279], [10.343, 3.436, 15.761], [7.247, 3.581, 13.931]]}, "run_times": ["melt and quench of 2 cells with the learned potential PET-MAD, 64 runs (160 atoms): 1,913 to 5,039 s each on 4 vCPUs (AMD EPYC, Intel Xeon).", "r²SCAN relaxation, 128 runs (160 atoms): 140 to 830 s each on 16 vCPUs (AMD EPYC, Intel Xeon).", "HSE06 single point, 4 runs (160 atoms): 437 to 638 s each on 16 vCPUs (AMD EPYC)."]}